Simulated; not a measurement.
{"formula": "La3Re2O10", "space_group": "C2/m", "property": "Bader charges", "method": {"name": "r²SCAN, with Bader's analysis of the density", "program": "our DFT code", "known_error": "In our tests on over 100 crystals, our DFT code's and VASP's mean charges of an element differed by 0.01 e in the median, and by about 0.3 e at most, in perchlorates, where our DFT code's match a calculation with all the electrons."}, "notes": ["Sites are numbered by element in the order of the structure's list, and are given only where an element's atoms differ by 0.05 e or more.", "A Bader charge is not an oxidation state: in a salt it's usually smaller, and in an alloy it also counts how the atoms share the space.", "Our own script averages the atoms' charges, and gives any maximum of the density on a bond between two like atoms of a non-metal or metalloid to those atoms.", "The values leave out spin–orbit coupling.", "The remaining notes are on the crystal's structure and ground state.", "r²SCAN can choose the wrong magnetic order, or give one to a crystal that really has none."], "caution": "The crystal's structure or ground state is in some doubt; see the notes after the results.", "structure": {"cell": {"a": 7.898, "b": 7.853, "c": 7.134, "beta": 115.21}, "sites": [["La", "2a", 0, 0, 0], ["La", "4h", 0, 0.2581, 0.5], ["Re", "4i", 0.3659, 0, 0.8257], ["O", "4i", 0.0963, 0, 0.7195], ["O", "4i", 0.3289, 0, 0.5294], ["O", "4i", 0.354, 0, 0.096], ["O", "8j", 0.1336, 0.2648, 0.2122]], "relaxed_in": "r²SCAN", "starting_structure": "a measured one from the Crystallography Open Database"}, "values": {"mean_charges_e": {"La": 2.23, "Re": 2.58, "O": -1.19}, "charges_of_unlike_sites_e": {"La1": 2.29, "La2": 2.21, "O1": -1.23, "O2": -1.25, "O3": -1.13, "O4": -1.16}, "mean_basin_volumes_Å3": {"La": 17.9, "Re": 9.4, "O": 12.8}}, "ground_state": {"method": "r²SCAN", "program": "our DFT code", "energy_above_hull_meV_per_atom": 0, "magnetic_order": "antiferromagnetic"}, "notes_on_the_results": {"notes": ["The remaining notes are on the crystal's structure and ground state.", "In r²SCAN, a gap as narrow as this crystal's is often half the real one, or less."]}, "run_times": {"this_property": ["Our DFT code, r²SCAN single point with Bader charges (30 atoms, 96 k-points, spin-polarised): 61 s on 16 vCPUs (AMD EPYC)."]}}